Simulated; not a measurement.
{"formula": "YTh2P3", "space_group": "Immm", "property": "optical response and colour of a metal", "method": {"name": "r²SCAN", "program": "dft", "known_error": "In our tests on 21 metals, its reflectance near 633 nm missed the measured one by 4 percentage points in the median, but by 19 to 28 in copper, TiN and AuAl₂, and in an earlier test by 38 in VN."}, "notes": ["The spectrum is that of independent particles, without local fields or spin–orbit coupling. The free electrons' damping isn't calculated, but taken as 0.1 eV. The transitions between bands are smeared by 0.1 eV, and their lifetimes, which would smooth peaks and dips, are left out.", "A reflectance is a flat surface's at normal incidence, and the colour is that of its mirror reflection in daylight. They and ε are means over polarisations. The film is free-standing and has that mean ε, and the sunlight is AM1.5G. The sphere is far smaller than the wavelength, and a value for a range is a mean over photon energy.", "The lowest plasmon is taken as the first energy at which ε₁ rises through zero with an ε₂ under 2, or under 5 if that zero is sharp. The strongest peak of energy loss can lie far higher."], "structure": {"cell": {"a": 4.107, "b": 5.82, "c": 12.326}, "sites": [["Y", "2a", 0, 0, 0], ["Th", "4i", 0, 0, 0.3336], ["P", "2d", 0.5, 0, 0.5], ["P", "4j", 0.5, 0, 0.1631]], "relaxed_in": "r²SCAN", "starting_structure": "a calculated one from the Alexandria database"}, "values": {"unscreened_plasma_energy_of_free_electrons_eV": 5.01, "least_unscreened_plasma_energy_over_polarisations_eV": 4.86, "polarisation_of_plasmon_and_onset": "none, as they are those of the mean ε", "lowest_plasmon_eV": 1.55, "interband_onset_eV": null, "width_of_clear_window_above_plasmon_eV": 0.14, "reflectance_percent": {"450 nm": 31, "550 nm": 25, "633 nm": 20, "650 nm": 18}, "permittivity_at_633_nm": {"ε1": 5.7, "ε2": 2.7}, "interband_ε2": {"0.5 eV": 4.3, "0.75 eV": 1.5, "1 eV": 0.93, "1.25 eV": 0.78, "1.5 eV": 0.76, "2 eV": 2.7, "3 eV": 7.4, "5 eV": 9.3}, "colour_CIELAB": {"L*": 57, "a*": -3, "b*": -9, "C*": 9}, "sunlight_absorbed_by_an_opaque_piece_percent": 54, "daylight_through_a_10_nm_film_percent": 62, "width_of_hyperbolic_range_eV": 0.0, "absorption_of_a_small_sphere_in_water_um2_per_um3": {"400 to 700 nm": 8.2, "700 to 1350 nm": 21}, "mean_interband_ε2_from_800_to_2500_nm": 1.3}, "ground_state": {"method": "r²SCAN", "program": "dft", "energy_above_hull_meV_per_atom": 11, "magnetic_order": "none"}, "notes_on_the_results": {"notes": ["The free electrons' plasma energy is 5.01 eV (5.1 along a, 5.1 along b and 4.9 along c). With the transitions between bands, the lowest plasmon lies at 1.55 eV, where the mean ε₁ rises through zero and ε₂, with the free electrons' part, is 1.5. By axis, the lowest plasmons are: 1.54 eV along a, 1.54 eV along b and 1.58 eV along c.", "Up to 8 eV, the mean ε₂ of the transitions between bands has local peaks of 12 at 4.2 eV and 11 at 7.2 eV. It is already over 1 at 0.3 eV, the lowest energy that is looked at, so no onset is given. But it falls under 1 higher up. Counting only energies below 5 eV, it stays there longest from 0.94 eV, and that stretch ends at 1.69 eV. It stays under 1 from the plasmon up to 1.69 eV, which is a clear window of 0.14 eV.", "At 633 nm, depending on the polarisation, it reflects 20% along a, 21% along b and 19% along c, a contrast of 2 points.", "Between 0.5 and 5 eV, a small sphere of it in water absorbs with its most prominent peak at 1.39 eV, where its cross-section for each volume is 83 μm² per μm³ and ε is −3.9 + 1.7i for the polarisation that absorbs most. The sphere's plasmon needs ε₁ near −3.5 and a small ε₂.", "From 4.67 eV to 5.32 eV, ε₁ is negative for one polarisation and positive for another, and that is the widest of several such stretches. But to count as hyperbolic it has to be larger in size than ε₂ in both, and no such range is 0.05 eV wide. Within that stretch it comes nearest at 4.76 eV, where ε is −0.76 + 10i along a, 0.69 + 9.6i along b and 0.76 + 9.5i along c."]}, "run_times": {"this_property": ["r²SCAN single point with independent-particle optics (6 atoms, 432 k-points, 98 bands, k·p interpolation between the k-points): 2.0 min on 4 vCPUs (Intel Xeon)."]}}